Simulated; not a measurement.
{"formula": "La5MgAl4", "space_group": "P4/mmm", "property": "electric field gradients and quadrupole couplings", "method": {"name": "r²SCAN", "program": "dft", "known_error": "In our tests on 74 crystals, none a known magnet or with a U, 83 quadrupole couplings lay typically 10% from the measured ones, but small ones can be far off, and in four salts with nearly degenerate d orbitals Fe's Mössbauer splittings were mostly 1.6 to 3 times too large."}, "notes": ["The gradients are for atoms at rest. Vzz is the tensor's principal value of largest size. A coupling is the size of eQVzz/h, for the isotope's tabulated quadrupole moment Q (Stone, IAEA, INDC(NDS)-0833, 2021). A site's number counts its element's sites in the structure's order.", "At La1, La2, La3 and Mg, a coarser mesh of k-points may change the gradient by up to a quarter, or by 0.04 × 10²¹ V/m² where it is small.", "The gradients are those of the magnetic state, whose order, uneven filling of the orbitals or slight distortion can give a site a gradient or an asymmetry that the structure's symmetry forbids. Where it makes a site's atoms differ, the largest is given. An NQR line leaves out the hyperfine field of that order, which would split it."], "caution": "Some of these results are doubtful; see the notes after them.", "values": {"sites": {"La1": {"Vzz_1e21_V_per_m2": -0.1, "asymmetry": 0.0, "isotope": "139La", "quadrupole_coupling_size_MHz": 0.513, "highest_NQR_line_MHz": 0.11}, "La2": {"Vzz_1e21_V_per_m2": -0.25, "asymmetry": 0.0, "isotope": "139La", "quadrupole_coupling_size_MHz": 1.25, "highest_NQR_line_MHz": 0.268}, "La3": {"Vzz_1e21_V_per_m2": -2.05, "asymmetry": 0.0, "isotope": "139La", "quadrupole_coupling_size_MHz": 10.2, "highest_NQR_line_MHz": 2.18}, "Mg": {"Vzz_1e21_V_per_m2": 0.59, "asymmetry": 0.0, "isotope": "25Mg", "quadrupole_coupling_size_MHz": 2.84, "highest_NQR_line_MHz": 0.852}, "Al1": {"Vzz_1e21_V_per_m2": -0.02}, "Al2": {"Vzz_1e21_V_per_m2": -0.76, "asymmetry": 0.0, "Vzz_axis": "along c", "isotope": "27Al", "quadrupole_coupling_size_MHz": 2.68, "highest_NQR_line_MHz": 0.803}}}, "structure": {"cell": {"a": 3.827, "c": 19.476}, "sites": [["La", "1a", 0, 0, 0], ["La", "2g", 0, 0, 0.1949], ["La", "2g", 0, 0, 0.3888], ["Mg", "1d", 0.5, 0.5, 0.5], ["Al", "2h", 0.5, 0.5, 0.0971], ["Al", "2h", 0.5, 0.5, 0.2948]], "relaxed_in": "r²SCAN", "starting_structure": "a calculated one from the Alexandria database"}, "ground_state": {"method": "r²SCAN", "program": "dft", "energy_above_hull_meV_per_atom": 70, "magnetic_order": "ferromagnetic", "kind_of_order_is_decided_in_this_method": false}, "notes_on_the_results": {"notes": ["At Al1, a coarser mesh of k-points changes the gradient by 55%.", "By Löwdin's projections, Al1's p orbital along the axis of Vzz holds 0.70 electrons, and the two across it 0.70 each on average; Al2's p orbital along the axis of Vzz holds 0.79 electrons, and the two across it 0.69 each on average. These counts move charge from anions to cations, so they compare only between sites with like neighbours, and to about 0.03 electron. In our tests an imbalance of under 0.2 electron followed the gradient poorly.", "At Al1 the asymmetry comes out as 0.00, with Vzz along c, and 27Al's coupling and highest NQR line as 0.053 and 0.016 MHz. Only Vzz is given as a value, and it shows only that the gradient is near zero, since in a metal so small a one may be mostly the k-mesh's noise.", "The remaining notes are on the crystal's structure and ground state.", "The magnetic order is undecided, since no order with opposed spins was tried. DFT often gives a metal weak moments that the real one lacks, so this one's may not be real."]}, "run_times": {"this_property": ["r²SCAN single point with electric field gradients, 2 runs (10 atoms, spin-polarised): 38 s (676 k-points) and 76 s (1,350 k-points) on 16 vCPUs (AMD EPYC).", "r²SCAN single point (10 atoms, 324 k-points, spin-polarised): 25 s on 16 vCPUs (AMD EPYC).", "Together these used 37 vCPU-minutes."]}}